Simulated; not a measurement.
{"formula": "Y6Mg3Zn", "space_group": "P2_1/m", "property": "electric field gradients and quadrupole couplings", "method": {"name": "r²SCAN", "program": "dft", "known_error": "In our tests on 74 crystals, none a known magnet or with a U, 83 quadrupole couplings lay typically 10% from the measured ones, but small ones can be far off, and in four salts with nearly degenerate d orbitals Fe's Mössbauer splittings were mostly 1.6 to 3 times too large."}, "notes": ["The gradients are for atoms at rest. Vzz is the tensor's principal value of largest size. A coupling is the size of eQVzz/h, for the isotope's tabulated quadrupole moment Q (Stone, IAEA, INDC(NDS)-0833, 2021). A site's number counts its element's sites in the structure's order.", "The gradients are those of the magnetic state, whose order, uneven filling of the orbitals or slight distortion can give a site a gradient or an asymmetry that the structure's symmetry forbids. Where it makes a site's atoms differ, the largest is given. An NQR line leaves out the hyperfine field of that order, which would split it."], "caution": "Some of these results are doubtful; see the notes after them.", "values": {"sites": {"Y1": {"Vzz_1e21_V_per_m2": 1.46, "asymmetry": 0.98}, "Y2": {"Vzz_1e21_V_per_m2": -1.26, "asymmetry": 0.94}, "Y3": {"Vzz_1e21_V_per_m2": -2.74, "asymmetry": 0.94}, "Y4": {"Vzz_1e21_V_per_m2": -4.72, "asymmetry": 0.87}, "Y5": {"Vzz_1e21_V_per_m2": -1.5, "asymmetry": 0.65}, "Y6": {"Vzz_1e21_V_per_m2": 2.87, "asymmetry": 0.71}, "Mg1": {"Vzz_1e21_V_per_m2": 0.76, "asymmetry": 0.54, "isotope": "25Mg", "quadrupole_coupling_size_MHz": 3.67, "highest_NQR_line_MHz": 1.05}, "Mg2": {"Vzz_1e21_V_per_m2": 0.16, "asymmetry": 0.57, "isotope": "25Mg", "quadrupole_coupling_size_MHz": 0.776, "highest_NQR_line_MHz": 0.22}, "Mg3": {"Vzz_1e21_V_per_m2": -0.42, "asymmetry": 0.26, "isotope": "25Mg", "quadrupole_coupling_size_MHz": 2.03, "highest_NQR_line_MHz": 0.599}, "Zn": {"Vzz_1e21_V_per_m2": 1.17, "asymmetry": 0.23, "Vzz_axis": "at 34° to its shortest bond (to Y)", "isotope": "67Zn", "quadrupole_coupling_size_MHz": 3.44, "highest_NQR_line_MHz": 1.02}}}, "structure": {"cell": {"a": 9.235, "b": 5.397, "c": 11.818, "beta": 109.2}, "sites": [["Y", "2e", 0.034, 0.25, 0.4145], ["Y", "2e", 0.2713, 0.25, 0.0051], ["Y", "2e", 0.3594, 0.25, 0.3351], ["Y", "2e", 0.4064, 0.25, 0.6381], ["Y", "2e", 0.6504, 0.25, 0.1821], ["Y", "2e", 0.8289, 0.25, 0.832], ["Mg", "2e", 0.1028, 0.25, 0.7195], ["Mg", "2e", 0.7303, 0.25, 0.5261], ["Mg", "2e", 0.9721, 0.25, 0.123], ["Zn", "2e", 0.5444, 0.25, 0.9043]], "relaxed_in": "r²SCAN", "starting_structure": "a calculated one from the Alexandria database"}, "ground_state": {"method": "r²SCAN", "program": "dft", "energy_above_hull_meV_per_atom": 54, "magnetic_order": "ferromagnetic", "kind_of_order_is_decided_in_this_method": false}, "notes_on_the_results": {"notes": ["At Y1, Y2, Y3, Y4, Y5, Y6, Mg1, Mg2 and Mg3, a coarser mesh of k-points may change the gradient by up to a quarter, or by 0.04 × 10²¹ V/m² where it is small.", "Where the asymmetry is near 1, Vzz's sign and axis say little.", "The remaining notes are on the crystal's structure and ground state.", "The magnetic order is undecided, since the lowest states are too close to rank with confidence. DFT often gives a metal weak moments that the real one lacks, so this one's may not be real."]}, "run_times": {"this_property": ["r²SCAN single point with electric field gradients, 2 runs (20 atoms, spin-polarised): 2.9 min (168 k-points) and 5.5 min (336 k-points) on 16 vCPUs (Intel Xeon)."]}}